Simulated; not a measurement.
{"formula": "ScMgSn2", "space_group": "P4/mmm", "property": "relaxed structure and formation energy", "method": {"name": "r²SCAN", "program": "dft", "known_error": "On alloys and other crystals with few anions or none in our tests, it missed measured formation enthalpies by 0.05 eV per atom and volumes by 1.5% on average. Its competing phases and elements may have used any of our builds. Put on one zero, their energies agreed within 0.13 meV per atom in nine of ten, but about one magnetic run in fifty ended in another state."}, "notes": ["A learned potential took the relaxation's first steps, and DFT finished it. No distortion of lower symmetry was looked for, except any that an order of spins or orbitals brings, so the crystal may be unstable against one.", "The values with spin–orbit coupling rest on a further run, with no atom moved. All the others leave it out.", "The hull is built from a list of measured and predicted phases of these elements, in the same method. Most of those were relaxed by a learned potential and then loosely by DFT, which in a few left the potential's cell as it was.", "In our tests the cohesive energies of 22 transition metals missed by 0.4 eV per atom on average, and a compound carries its elements' errors in proportion.", "The states at the Fermi level are averaged over about 0.1 eV.", "The formation energy is relative to hcp Sc (ferromagnetic in r²SCAN, unlike the real metal; the moments lower that metal by about 40 meV per Sc atom), hcp Mg and grey Sn.", "Our list of phases has no other structure of this formula, so none was compared.", "r²SCAN puts grey tin, the reference for Sn, about 0.1 eV per atom too far below white tin, the metal (against the real difference in Mehl et al., arXiv:2010.07168). So a metal's formation energy can be about 0.1 eV too high for each Sn atom, as our fit to measured intermetallics also finds, with a wide scatter. That changes its energy above the hull only where elemental Sn is a competing phase."], "values": {"formation_energy_eV_per_atom": -0.387, "energy_above_hull_meV_per_atom": 62, "cohesive_energy_eV_per_atom": 3.45, "band_gap_eV": 0.0, "states_at_fermi_level_per_eV_per_atom": 0.54, "unenhanced_sommerfeld_coefficient_mJ_per_K2_per_mol_of_atoms": 1.27, "density_g_per_cm3": 5.61, "volume_Å3_per_atom": 22.67, "magnetic_order": "none", "formation_energy_with_spin_orbit_eV_per_atom": -0.387, "band_gap_with_spin_orbit_eV": 0.0, "states_at_fermi_level_with_spin_orbit_per_eV_per_atom": 0.54, "dimensions_of_bonding": 3, "is_polar": false, "nearest_neighbours_Å": {"Mg–Sn": 3.13, "Sc–Sn": 3.13}, "neighbours": {"Sc": "8 Sn at 3.13 Å and 4 Mg at 3.28 Å", "Mg": "8 Sn at 3.13 Å and 4 Sc at 3.28 Å [cuboctahedron]", "Sn": "4 Sc at 3.13 Å, 4 Mg at 3.13 Å and 4 Sn at 3.28 Å [cuboctahedron]"}, "lowest_mixture_of_other_formulas": [{"formula": "Mg2Sn", "space_group": "Fm-3m", "share_of_atoms": 0.375, "formation_energy_eV_per_atom": -0.26, "structure_is_from": "the Materials Project"}, {"formula": "ScSn2", "space_group": "I4_1/amd", "share_of_atoms": 0.375, "formation_energy_eV_per_atom": -0.473, "structure_is_from": "the Materials Project"}, {"formula": "ScSn", "space_group": "I4_1/amd", "share_of_atoms": 0.25, "formation_energy_eV_per_atom": -0.695, "structure_is_by_analogy": true}], "energy_above_that_mixture_meV_per_atom": 62}, "structure": {"cell": {"a": 4.644, "c": 4.206}, "sites": [["Sc", "1a", 0, 0, 0], ["Mg", "1c", 0.5, 0.5, 0], ["Sn", "2e", 0, 0.5, 0.5]], "relaxed_in": "r²SCAN", "before_relaxation": {"source": "a calculated one from the Alexandria database", "space_group": "P4/mmm", "cell": {"a": 4.65, "c": 4.235}, "sites": [["Sc", "1a", 0, 0, 0], ["Mg", "1c", 0.5, 0.5, 0], ["Sn", "2e", 0, 0.5, 0.5]]}}, "notes_on_the_results": {"notes": ["The relaxed crystal is itself among the listed phases, one from Alexandria.", "No lower state came from starting with parallel or opposed spins."]}, "run_times": {"relaxation_and_ground_state": ["The learned potential PET-MAD, first guess at the structure, which DFT may not use (4 atoms): 10 s on 4 vCPUs (AMD EPYC).", "r²SCAN single point, 10 runs: from 4 s (4 atoms, 360 k-points, light settings) to 12 s (8 atoms, 192 k-points, spin-polarised, light settings) on 4 vCPUs (AMD EPYC), summing to 80 s.", "r²SCAN relaxation (4 atoms, 384 k-points, 5 steps): 10 s on 4 vCPUs (AMD EPYC).", "r²SCAN relaxation (4 atoms, 2,156 k-points, 5 steps): 9 s on 16 vCPUs (AMD EPYC).", "r²SCAN single point with band energies (4 atoms, 490 k-points, bands at 229 k-points): 12 s on 4 vCPUs (AMD EPYC).", "r²SCAN single point with density of states (4 atoms, 1,458 k-points): 10 s on 4 vCPUs (AMD EPYC).", "r²SCAN+SOC single point with density of states (4 atoms, 1,458 k-points): 16 s on 16 vCPUs (Intel Xeon).", "Together these used 15 vCPU-minutes."]}}